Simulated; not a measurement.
{"formula": "PbLaO2(NO3)", "space_group": "Cm", "property": "orbital make-up of the electronic states", "method": {"name": "r²SCAN+rVV10, with Löwdin's projections of the states", "program": "our DFT code", "known_error": "In our tests on 61 crystals, our DFT code and VASP agreed within 0.05 eV on a centre and 1 point on a share nine times in ten, but another choice of orbitals often changes a share by 10 to 60% of itself, and typically moves a centre by 0.1 eV, or by 0.3 for an early metal's d and 0.7 for a metal's p."}, "notes": ["Our DFT code projects the states on free atoms' orbitals, made orthogonal by Löwdin's method, and our own script averages over energy, so counts and shares are approximate.", "A shell's centre is the mean energy of the middle 80% of its filled states, over all its element's atoms, and its marks are the means around their 10% and 90% points. Its count includes its share of the bonds, so a formally empty shell has one too.", "What a shell has below the lowest energy that is counted, as in the 2s bands of N, O and F, is left out, so its count can be short.", "Energies are from the valence-band top, and states are counted down to −12 eV, or −17 for Pb 6s. A shell may have gaps between its marks, so its centre is a mean and needn't be a level. Weight in a distant band can pull a mark far out, and the centre too.", "The shares of the highest filled and the lowest empty state are means over any states that are degenerate with them. Those within 0.3 eV can differ, since a flatter band nearby can outweigh that state.", "The rest of the states lies in shells that aren't named, such as most elements' outer s, or in no orbital, as between the atoms. Most metals' empty p shells aren't projected on, so their neighbours' counts and shares take in part of that weight.", "The d shell of La is wide enough to take in part of the neighbours' states, so its weight in the filled states can be too high.", "The f shell of La is empty in the free atom, so its count is mixed in from other states, and its weight in the filled states depends much on the projection.", "These states are calculated without spin–orbit coupling, which would split Pb 6p.", "The remaining notes are on the crystal's structure and ground state.", "The gap in r²SCAN+rVV10 is typically 20 to 30% too narrow, by our tests."], "values": {"filled_shells": {"Pb 6s": {"electrons_per_atom": 1.8, "centre_eV": -5.22, "lower_mark_eV": -6.9, "upper_mark_eV": -0.3}, "Pb 6p": {"electrons_per_atom": 1.0, "centre_eV": -2.07, "lower_mark_eV": -4.5, "upper_mark_eV": -0.3}, "La 5d": {"electrons_per_atom": 1.1, "centre_eV": -2.58, "lower_mark_eV": -7.5, "upper_mark_eV": -0.8}, "La 4f": {"electrons_per_atom": 0.2, "centre_eV": -1.42, "lower_mark_eV": -4.5, "upper_mark_eV": -0.3}, "N 2p": {"electrons_per_atom": 1.8, "centre_eV": -9.09, "lower_mark_eV": -9.4, "upper_mark_eV": -8.3}, "O 2p": {"electrons_per_atom": 4.6, "centre_eV": -2.94, "lower_mark_eV": -8.7, "upper_mark_eV": -0.8}}, "shares_within_0.3_eV_of_the_valence_band_top_percent": {"O 2p": 66, "Pb 6s": 17, "Pb 6p": 9, "La 5d": 3, "La 4f": 3, "the rest": 2}, "shares_within_0.3_eV_of_the_conduction_band_bottom_percent": {"O 2p": 51, "N 2p": 36, "La 5d": 5, "Pb 6p": 2, "La 4f": 2, "Pb 6s": 1, "the rest": 4}, "shares_of_the_highest_filled_state_percent": {"O 2p": 70, "Pb 6s": 14, "Pb 6p": 9, "La 4f": 4, "La 5d": 1, "N 2p": 1, "the rest": 2}, "shares_of_the_lowest_empty_state_percent": {"O 2p": 48, "N 2p": 35, "La 5d": 7, "Pb 6p": 2, "Pb 6s": 2, "La 4f": 1, "the rest": 4}}, "structure": {"cell": {"a": 13.417, "b": 4.651, "c": 3.843, "beta": 96.89}, "sites": [["Pb", "2a", 0, 0, 0], ["La", "2a", 0.3388, 0, 0.4246], ["N", "2a", 0.6865, 0, 0.7545], ["O", "2a", 0.4322, 0, 0.9668], ["O", "2a", 0.6177, 0, 0.5101], ["O", "2a", 0.8982, 0, 0.4605], ["O", "4b", 0.2221, 0.2668, 0.8789]], "relaxed_in": "r²SCAN+rVV10", "starting_structure": "a calculated one from the Materials Project"}, "ground_state": {"method": "r²SCAN+rVV10", "program": "our DFT code", "energy_above_hull_meV_per_atom": 63, "magnetic_order": "none"}, "run_times": {"this_property": ["Our DFT code, r²SCAN+rVV10 single point with density of states (8 atoms, 252 k-points, 2,535-point k-mesh for the density of states): 48 s on 16 vCPUs (Intel Xeon)."]}}